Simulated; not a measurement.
{"formula": "CaBi2Te4", "space_group": "R-3m", "property": "lattice thermal conductivity", "of": {"temperature_K": 600}, "method": {"name": "the phonons' Boltzmann equation with three-phonon, four-phonon and isotope scattering, and wave-like tunnelling between branches, on forces from r²SCAN+rVV10", "program": "The DFT code, phono3py 4.13 and FourPhonon 1.3, with our own scripts for the force constants", "known_error": "In our tests near 300 K, some in PBEsol, crystals that were too anharmonic for this method or had imaginary modes came out at 0.3 to 4 times the measured value."}, "notes": ["The crystal is taken as perfectly ordered, and any mixing of its elements on one kind of site, as in a solid solution, would usually lower the conductivity, and greatly if their masses differ widely.", "An element's sites are numbered in the order in which the structure lists them.", "Wavevectors q are in the reciprocal axes of the conventional cell.", "The vibrations are calculated without spin–orbit coupling, which can shift them with such heavy atoms.", "The remaining notes are on the crystal's structure and ground state.", "Without spin–orbit coupling, the gap in r²SCAN+rVV10 of a compound of Pb, Bi or Po can be far wider than the real one, as it is in PbTe and Bi₂Te₃.", "With spin–orbit coupling a gap in r²SCAN+rVV10 is usually too narrow, so it needn't be nearer the real one than the gap without."], "caution": "Some of these results are doubtful; see the notes after them.", "values": {"conductivity_W_per_m_K": null}, "structure": {"cell": {"a": 4.423, "c": 42.693}, "sites": [["Ca", "3a", 0, 0, 0], ["Bi", "6c", 0, 0, 0.4251], ["Te", "6c", 0, 0, 0.1311], ["Te", "6c", 0, 0, 0.2898]], "relaxed_in": "r²SCAN+rVV10", "starting_structure": "a calculated one, made by putting other elements into a structure from the Materials Project or the Crystallography Open Database and relaxing it with the learned potential PET-OMat"}, "ground_state": {"method": "r²SCAN+rVV10", "program": "dft", "energy_above_hull_meV_per_atom": 23, "magnetic_order": "none"}, "notes_on_the_results": {"notes": ["The conductivity isn't settled, since in displacements as large as thermal motion's at 600 K the cubic forces are 31.1% of the harmonic ones, and we trust force constants of the lattice at rest only up to 30%. Its phonons' widths are on average 4.0% of their frequencies. The fitted force constants give no imaginary phonon.", "The solution itself came to 1.03 W/(m K), as a mean over directions. That and the figures below may be far off, and count as no values. In our tests, crystals that were too anharmonic mostly came out at 0.4 to 0.9 times their measured conductivities, but CuI at 4 times. The force constants were fitted to the forces in 114 randomly displaced supercells, with Born charges found by perturbation theory with r²SCAN.", "By direction, the solution came to 1.33 W/(m K) in the plane of a and b, and 0.45 along c. Across weak bonds the value is the least sure: in three layered crystals, other random supercells moved it by 11 to 24%, and the ratio of the best direction to the worst by up to 37%.", "The heat capacity is 1.20 MJ/(m³ K). In displacements as large as classical thermal motion's, the cubic forces are 31% of the harmonic ones. The strongest bonds set that figure, which says little of a loosely held atom. Over all the modes, most of which carry little heat, the phonons' widths are on average 4.0% of their frequencies, and would be 2.5% without four-phonon scattering. Four-phonon collisions make 16% of the scattering of those that carry the heat.", "Half of the heat is carried by phonons below 31 cm⁻¹, and nine tenths below 66, in a spectrum that reaches 220 and whose widest gap runs from 147 to 159. Half is carried by free paths of over 14 nm, in modes that hold 2.2% of the heat capacity. Half is carried by phonons that are faster than 1.3 km/s, and half by those that live longer than 10 ps. These medians follow whichever modes still carry the heat, so more scattering can raise them. Those figures are of the mean over directions. In the worst one, half of the heat is carried by modes that hold 0.23% of the heat capacity, and the carriers' velocities have a median component that way of 0.74 km/s, and their lifetimes a median of 25 ps. In the best, those are 1.6%, 1.0 km/s and 9.0 ps.", "By frequency, in steps of 20 cm⁻¹ from zero, the shares of the heat are 24, 42, 22, 4, 2 and 3%, with 3% above 120. By branch, counted from the lowest at each wavevector, the first 6 carry 26, 20, 20, 8, 8 and 7%, and the other 15 together 11%.", "These are the 8 modes with the largest shares of the heat on this mesh of 1,521 wavevectors, each with its number of equivalent wavevectors, its frequency, speed and lifetime, and their joint share: branch 3 at q = (0, 1/13, 1/3), ×6, 20 cm⁻¹, 2.8 km/s, 28 ps, 3.2%; branch 3 at q = (1/13, 0, 0), ×6, 21 cm⁻¹, 3.0 km/s, 17 ps, 2.6%; branch 2 at q = (1/13, 0, 1/3), ×6, 11 cm⁻¹, 1.7 km/s, 57 ps, 2.4%; branch 2 at q = (1/13, 0, 2/3), ×6, 12 cm⁻¹, 1.4 km/s, 99 ps, 2.1%; branch 1 at q = (1/13, 0, 1/3), ×6, 10 cm⁻¹, 1.5 km/s, 61 ps, 2.1%; branch 3 at q = (0, 0, 1/3), ×2, 6 cm⁻¹, 2.4 km/s, 200 ps, 1.9%; branch 1 at q = (1/13, 0, 0), ×6, 12 cm⁻¹, 1.9 km/s, 30 ps, 1.8%; branch 2 at q = (1/13, 0, 0), ×6, 13 cm⁻¹, 1.9 km/s, 26 ps, 1.6%. The modes nearest Γ also stand for the longer waves that the mesh misses, so their shares, and those of the lowest frequencies, depend on the mesh. The four-phonon rates are sampled at random, so the lifetime and share of a mode that is scattered mostly that way can be far off.", "It would be 20% higher without four-phonon scattering, the same with one isotope of each element, and 3% lower by relaxation times, which treat every collision as resisting the flow. Tunnelling between modes gives 11% of it, or 0.11 W/(m K), which is left out of the shares of the heat above. Our own correction for the longest sound waves, which phono3py's mesh samples poorly, gives 7% of the conductivity. In grains of 100 nm, whose walls scatter every phonon, it is 0.84 W/(m K), or 82% as much. That includes 0.11 W/(m K) of tunnelling, which was calculated again with the walls' scattering added to the modes' widths. Of the heat in those grains, tunnelling aside, half is carried below 36 cm⁻¹ and nine tenths below 76, and the lowest three branches carry 60%. With tunnelling, the conductivity within such a grain is 1.09 W/(m K) along a, 1.09 along b and 0.33 along c. Tunnelling isn't calculated again for the mean values without four-phonon scattering and with one isotope of each element, but is held at 0.11 W/(m K).", "By the fitted force constants, the lowest optical mode at Γ is 27 cm⁻¹, moving the atoms mostly perpendicular to c, with 68% of its kinetic energy on Bi and 32% on Te (26% on Te1); and the lowest mode of the waves that double the cell, at q = (0, 0, 3/2), is 15 cm⁻¹, moving the atoms mostly perpendicular to c, with 49% of its kinetic energy on Bi and 47% on Te (24% on Te2 and 23% on Te1). Under 40 cm⁻¹ the fit can be off by tens of cm⁻¹, and can hide a weak instability. A mode can be low because its atoms are heavy, so these shares needn't show which atom is held most loosely.", "At 600 K its phonons are strongly damped. Heat then also shifts their frequencies, which is left out, and can change the value by a third or more.", "A separate calculation of its harmonic spectrum, by frozen waves, found no imaginary mode at its own wavevectors."]}, "run_times": {"this_property": ["Drawing of randomly displaced supercells: 1 s on 4 vCPUs (AMD EPYC).", "r²SCAN+rVV10 single point, 102 runs: from 6 s (28 atoms, 12 k-points) to 37 s (35 atoms, 24 k-points) on 16 vCPUs (AMD EPYC), summing to 22 min.", "r²SCAN+rVV10 single point, 16 runs (35 atoms, 4 k-points): 23 to 29 s each on 4 vCPUs (AMD EPYC), summing to 6.7 min.", "r²SCAN DFPT permittivity and Born charges with their ground state (7 atoms, 98 k-points, 392-point k-mesh for the density and further k-points of its own for the field's response): 2.1 min on 4 vCPUs (AMD EPYC 9R45).", "phono3py and FourPhonon, phonon Boltzmann transport with three-phonon scattering and randomly sampled four-phonon processes, after a fit of force constants to given forces (7 atoms, 1,521 three-phonon q-points): 5.4 min on 16 vCPUs (AMD EPYC).", "Together these used 7.9 vCPU-hours."]}}